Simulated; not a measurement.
{"formula": "NiReF6", "space_group": "R-3", "property": "Bader charges", "method": {"name": "r²SCAN+U (U = 2.4 eV on Ni), with Bader's analysis of the density", "program": "our DFT code", "known_error": "In our tests on over 100 crystals, our DFT code's and VASP's mean charges of an element differed by 0.01 e in the median, and by about 0.3 e at most, in perchlorates, where our DFT code's match a calculation with all the electrons."}, "notes": ["A Bader charge is not an oxidation state: in a salt it's usually smaller, and in an alloy it also counts how the atoms share the space.", "Our own script averages the atoms' charges, and gives any maximum of the density on a bond between two like atoms of a non-metal or metalloid to those atoms.", "The values leave out spin–orbit coupling.", "The remaining notes are on the crystal's structure and ground state.", "With spin–orbit coupling a gap in r²SCAN+U is usually too narrow, so it needn't be nearer the real one than the gap without.", "The magnetic orders were compared without spin–orbit coupling, which is strong on Re, and can change which is lowest.", "r²SCAN+U can choose the wrong magnetic order, or give one to a crystal that really has none."], "caution": "The crystal's structure or ground state is in some doubt; see the notes after the results.", "structure": {"cell": {"a": 5.013, "c": 13.819}, "sites": [["Ni", "3a", 0, 0, 0], ["Re", "3b", 0, 0, 0.5], ["F", "18f", 0.0044, 0.3611, 0.2491]], "relaxed_in": "r²SCAN+U (U = 2.4 eV on Ni)", "starting_structure": "a calculated one, made by putting other elements into a structure from the Materials Project or the Crystallography Open Database and relaxing it with the learned potential PET-OMat"}, "values": {"mean_charges_e": {"Ni": 1.54, "Re": 2.58, "F": -0.69}, "mean_basin_volumes_Å3": {"Ni": 8.7, "Re": 11.5, "F": 13.3}}, "ground_state": {"method": "r²SCAN+U", "program": "our DFT code", "energy_above_hull_meV_per_atom": 0, "magnetic_order": "ferrimagnetic"}, "notes_on_the_results": {"notes": ["The remaining notes are on the crystal's structure and ground state.", "The crystal has moments on Re, which has no U, and in our tests on such compounds the gap in r²SCAN+U was typically a third of HSE06's."]}, "run_times": {"this_property": ["Our DFT code, r²SCAN+U single point with Bader charges (8 atoms, 432 k-points, spin-polarised): 65 s on 4 vCPUs (Intel Xeon)."]}}